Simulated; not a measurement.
{"formula": "Fe2NiCu", "space_group": "P4mm", "property": "electric field gradients and quadrupole couplings", "method": {"name": "r²SCAN", "program": "our DFT code", "known_error": "In our tests on 74 crystals, none a known magnet or with a U, 83 quadrupole couplings lay typically 10% from the measured ones, but small ones can be far off, and in four salts with nearly degenerate d orbitals Fe's Mössbauer splittings were mostly 1.6 to 3 times too large."}, "notes": ["The gradients are for atoms at rest. Vzz is the tensor's principal value of largest size. A coupling is the size of eQVzz/h, for the isotope's tabulated quadrupole moment Q (Stone, IAEA, INDC(NDS)-0833, 2021). A site's number counts its element's sites in the structure's order.", "The gradient at Ni is less sure than the known error says. In our repeats of gradients over 0.3 × 10²¹ V/m² that passed our other checks, our DFT code's and VASP's sizes differed by over a quarter at 17 of 48 sites of Ni and 12 of 44 of Ir, against 4% of all others.", "The gradients are those of the magnetic state, whose order, uneven filling of the orbitals or slight distortion can give a site a gradient or an asymmetry that the structure's symmetry forbids. Where it makes a site's atoms differ, the largest is given. An NQR line leaves out the hyperfine field of that order, which would split it.", "The remaining notes are on the crystal's structure and ground state.", "r²SCAN puts the magnetic metals Cr, Fe and Co too low in energy beside many of their compounds, so one that has been made can seem unstable, most of all where that element is among its competing phases.", "r²SCAN can give a metal moments that are too large, or that the real one lacks, and can choose the wrong order."], "caution": "Some of these results are doubtful; see the notes after them.", "structure": {"cell": {"a": 2.495, "c": 7.362}, "sites": [["Fe", "1a", 0, 0, 0], ["Fe", "1b", 0.5, 0.5, 0.2624], ["Ni", "1a", 0, 0, 0.5022], ["Cu", "1b", 0.5, 0.5, 0.7429]], "relaxed_in": "r²SCAN", "starting_structure": "a calculated one from the Alexandria database"}, "values": {"sites": {"Fe1": {"Vzz_1e21_V_per_m2": 2.4, "asymmetry": 0.0}, "Fe2": {"Vzz_1e21_V_per_m2": 1.49, "asymmetry": 0.0}, "Ni": {"Vzz_1e21_V_per_m2": 0.78, "asymmetry": 0.0, "isotope": "61Ni", "quadrupole_coupling_size_MHz": 3.07, "highest_NQR_line_MHz": 1.54}, "Cu": {"Vzz_1e21_V_per_m2": -0.39, "asymmetry": 0.0, "Vzz_axis": "along c", "isotope": "63Cu", "quadrupole_coupling_size_MHz": 2.07, "highest_NQR_line_MHz": 1.04}}}, "ground_state": {"method": "r²SCAN", "program": "our DFT code", "energy_above_hull_meV_per_atom": 86, "magnetic_order": "ferromagnetic"}, "notes_on_the_results": {"notes": ["By Löwdin's projections, Cu's d orbitals hold 9.74 electrons, and dxy + dx²−y² − (dxz + dyz)/2 − dz² is +0.02, with z along the axis of Vzz. These counts move charge from anions to cations, so they compare only between sites with like neighbours, and to about 0.03 electron. A positive imbalance makes Vzz more positive, but uneven p orbitals, which aren't counted, often outweigh it.", "At Fe1, Fe2 and Ni, a coarser mesh of k-points may change the gradient by up to a quarter, or by 0.04 × 10²¹ V/m² where it is small."]}, "run_times": {"this_property": ["Our DFT code, r²SCAN single point with electric field gradients, 2 runs (4 atoms, spin-polarised): 47 s (8,464 k-points) and 3.1 min (21,780 k-points) on 16 vCPUs.", "Our DFT code, r²SCAN single point (4 atoms, 4,332 k-points, spin-polarised): 3.9 min on 4 vCPUs (Intel Xeon).", "Together these used 78 vCPU-minutes."]}}